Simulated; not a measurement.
{"material": "P6₃/mmc Ru(10-10) on P6₃/mmc MnBi(10-11)", "family": "joints between two conductors", "design": {"substrate": "MnBi", "film": "Ru", "fit": 1}, "method": "One abrupt interface between two stoichiometric slabs in vacuum, at 0 K, with the film strained to the substrate. Indices are on the axes of each space group's standard setting. Each crystal was relaxed beforehand in r²SCAN+rVV10 in VASP. The learned potential PET-MAD ranked its faces and endings, and with D3 chose the arrangement, and but for magnetic metals and some other magnets set the film's thinning and inner displacements and each slab's far face, which DFT holds as they are. r²SCAN+rVV10 in our DFT code (PAW, 480 eV, dipole correction) relaxed up to 6 Å on each side of the interface, and the same atoms of each slab alone, for up to three pairs of endings. The values are those of the pair with the highest work of separation less the cost of its two cuts, which is the potential's less what the bare slabs gain in DFT.", "check_against_measurements": {"summary": "The works were compared with published values for 30 pairs. The 6 pairs of solid elements, whose values rest on estimated surface energies, were 0.27 J/m² off (root mean square), but the 24 of a metal on a carbide, nitride or boride, mostly measured as liquid drops and then raised by 28% (the median by which the solid metals' calculated surface energies exceed their liquids' measured surface tensions), were 1.3 J/m² too high on average, and their differences hardly beat predicting none (1.15 against 1.26 J/m²). The work functions of 41 faces, nearly all of elements, were 0.31 eV off, and 0.11 eV too low on average. Works between other compounds, and the distance, are unchecked. About a fifth of the library was added after this comparison: most of its magnets, ordered alloys and semimetals, every crystal of over 24 atoms, and those with Pr, Nd or a noble gas.", "properties": {"work of separation": {"bar": "missed, with an error in a change of 1.18 J/m², against a bar of 0.45 and 1.44 for predicting no change", "least_change_taken_as_resolved": "1.45 J/m²"}, "contact potential": {"bar": "missed, with an error in a change of 0.41 eV, against a bar of 0.30 and 0.82 for predicting no change", "least_change_taken_as_resolved": "0.45 eV"}}}, "warnings": ["r²SCAN often makes a magnetic metal's moments too large, as it may MnBi's.", "Nothing tests how far the two crystals would react in time, or whether this interface could be grown. Other faces, endings or oxygen contents can give very different values."], "substrate": {"formula": "MnBi", "space_group": "P6_3/mmc", "lattice_lengths_A": [4.28, 4.28, 5.998], "face": "(10-11)", "cells_in_the_ending": 1, "outer_planes_before_relaxing": "Mn, MnBi at 1.4 Å, Bi at 1.8 Å", "on_the_relaxed_bare_face": "each element's outermost atom lies at a depth of 0.0 Å for Mn and 1.0 Å for Bi", "bare_work_function_eV": 3.57}, "film": {"formula": "Ru", "space_group": "P6_3/mmc", "lattice_lengths_A": [2.699, 2.699, 4.267], "face": "(10-10)", "cells_in_the_ending": 1, "outer_planes_before_relaxing": "Ru, Ru at 0.8 Å, Ru at 2.3 Å", "note": "The lattice lengths are the unstrained crystal's, and the bare levels the strained film's.", "bare_work_function_eV": 4.78}, "fit": "5 cells of Ru(10-10) on 2 of MnBi(10-11), with [0001] along [1-210], in 60.4 Å² and 82 atoms; the film is strained by +4.5% and +0.3% in the plane and −1.4% along its normal", "values": {"work_of_separation_J_per_m2": 3.34, "shortest_distance_across_A": 2.33, "contact_potential_eV": 1.21}, "standard_errors": {}, "definitions": {"work_of_separation_J_per_m2": "The energy to part the interface into two relaxed slabs, with the film still strained.", "shortest_distance_across_A": "The shortest distance between an atom of the substrate and one of the film.", "contact_potential_eV": "The film's work function less the substrate's, on the bare faces that join."}, "search": ["the learned potential PET-MAD, with D3's dispersion, relaxed 32 placings of 2 pairs of endings, and has a work of separation of 4.14 J/m² for this one", "MnBi ends, before relaxing and in one cell of its face, in Mn, MnBi at 1.4 Å, Bi at 1.8 Å", "Ru ends, before relaxing and in one cell of its face, in Ru, Ru at 0.8 Å, Ru at 2.3 Å", "the potential has no spin, and was given Ti in place of Mn", "in the search, magnetic MnBi kept its bulk's structure throughout"], "other_endings": ["in the same DFT with MnBi ending in MnBi, Bi at 0.5 Å, Mn at 1.8 Å, which ranks 0.43 J/m² behind: contact potential +0.32 eV and work of separation 2.96 J/m², with a bare work function of 4.46 eV for MnBi and Ru–Mn nearest across (its joined cell's furthest atom, of Bi, moved 0.69 Å)"], "bonding": "shortest distance across 2.33 Å (Ru–Mn, the film's atom first); contacts within 1.17 times their covalent radii and 0.7 Å of both atoms' shortest: Ru–Mn 19.9 per nm² at 2.33–2.86 Å, Ru–Bi 11.6 per nm² at 2.82–3.13 Å", "magnetism": ["bulk MnBi is ferromagnetic, with 4.0 µB on Mn and 3.9 µB for each formula unit, which came lowest from 6 collinear starts in VASP's r²SCAN before it was relaxed, by 113 meV for each magnetic atom; longer and non-collinear orders weren't tried, and the real crystal's may differ", "in our DFT code's spheres, which differ from VASP's, its magnetic atoms nearest the interface have 3.2 to 3.9 µB on Mn, against 4.2 to 4.4 µB on Mn at the bare face; inside the slab they have 4.0 to 4.1 µB on Mn", "with spins started as in the bulk, the joined cell has 58.0 µB, and its parts 63.7"], "moments_of_the_structures_atoms_bohr_magnetons": [-0.26, 4.16, -0.26, 4.02, -0.2, 4.04, -0.17, 4.07, -0.17, 4.0, -0.16, 4.26, -0.14, 3.93, -0.06, 3.2, -0.25, 4.16, -0.25, 4.02, -0.2, 4.01, -0.19, 4.03, -0.16, 4.11, -0.18, 4.13, -0.11, 3.91, -0.09, 3.46, 0.01, -0.03, -0.02, 0.01, 0.01, 0.02, 0.01, -0.11, -0.05, -0.42, 0.01, -0.03, 0.0, 0.01, 0.01, 0.02, 0.01, -0.11, -0.04, 0.3, -0.0, 0.02, -0.02, -0.02, -0.0, 0.01, -0.02, -0.08, -0.17, -0.19, -0.01, 0.02, 0.0, -0.03, 0.01, 0.05, -0.03, -0.13, -0.31, -0.09, -0.01, -0.02, -0.02, -0.01, 0.0, 0.01, 0.04, -0.08, -0.42, -0.14], "structure": {"cell_A": [[4.28, 0.0, 0.0], [0.0, 14.101, 0.0], [0.0, 0.0, 35.84]], "symbols": "Bi Mn Bi Mn Bi Mn Bi Mn Bi Mn Bi Mn Bi Mn Bi Mn Bi Mn Bi Mn Bi Mn Bi Mn Bi Mn Bi Mn Bi Mn Bi Mn Ru Ru Ru Ru Ru Ru Ru Ru Ru Ru Ru Ru Ru Ru Ru Ru Ru Ru Ru Ru Ru Ru Ru Ru Ru Ru Ru Ru Ru Ru Ru Ru Ru Ru Ru Ru Ru Ru Ru Ru Ru Ru Ru Ru Ru Ru Ru Ru Ru Ru", "substrate_atoms": 32, "positions_from_the_learned_potential_A": [[2.14, 1.83, 6.8], [4.28, 3.76, 7.06], [2.14, 5.68, 7.33], [4.28, 1.2, 8.64], [0.0, 3.78, 9.95], [2.14, 5.7, 10.22], [2.14, 0.58, 10.48], [2.14, 3.15, 11.79], [2.14, 5.73, 13.11], [2.14, 0.6, 13.37], [4.28, 2.53, 13.63], [4.28, 5.1, 14.95], [2.14, 0.63, 16.26], [4.28, 2.55, 16.52], [2.14, 4.48, 16.79], [0.0, 0.0, 18.1], [0.0, 8.88, 6.8], [2.14, 10.81, 7.06], [4.28, 12.73, 7.33], [2.14, 8.26, 8.64], [2.14, 10.83, 9.95], [4.28, 12.76, 10.22], [4.28, 7.63, 10.48], [4.28, 10.2, 11.79], [0.0, 12.78, 13.11], [4.28, 7.65, 13.37], [2.14, 9.58, 13.63], [2.14, 12.15, 14.95], [0.0, 7.68, 16.26], [2.14, 9.6, 16.52], [4.28, 11.53, 16.79], [2.14, 7.05, 18.1], [2.16, 2.91, 29.04], [0.03, 1.5, 28.42], [2.17, 1.51, 26.9], [0.02, 0.1, 26.15], [2.16, 2.92, 24.57], [0.02, 1.51, 23.81], [2.16, 1.56, 22.21], [0.02, 0.21, 21.46], [2.16, 3.08, 19.99], [0.02, 1.91, 19.25], [2.16, 5.74, 29.04], [0.03, 4.32, 28.42], [2.17, 4.33, 26.9], [0.02, 2.92, 26.15], [2.16, 5.74, 24.57], [0.02, 4.33, 23.88], [2.16, 4.32, 22.34], [0.02, 3.02, 21.58], [2.16, 5.69, 20.08], [0.02, 4.47, 19.04], [2.16, 8.56, 29.04], [0.03, 7.14, 28.42], [2.17, 7.15, 26.9], [0.02, 5.74, 26.15], [2.16, 8.56, 24.57], [0.02, 7.15, 23.83], [2.16, 7.16, 22.26], [0.02, 5.71, 21.56], [2.16, 8.62, 20.02], [0.01, 7.15, 19.41], [2.16, 11.38, 29.04], [0.03, 9.97, 28.42], [2.17, 9.97, 26.9], [0.02, 8.56, 26.15], [2.16, 11.38, 24.57], [0.02, 9.95, 23.9], [2.16, 9.94, 22.35], [0.02, 8.59, 21.56], [2.17, 11.19, 20.02], [0.02, 9.86, 19.13], [2.16, 0.09, 29.04], [0.03, 12.79, 28.42], [2.17, 12.79, 26.9], [0.02, 11.38, 26.15], [2.16, 0.1, 24.57], [0.02, 12.81, 23.78], [2.16, 12.82, 22.18], [0.02, 11.21, 21.64], [2.16, 0.2, 19.93], [0.03, 12.5, 19.54]], "relaxed_positions_A": [[2.14, 1.83, 6.8], [4.28, 3.76, 7.06], [2.14, 5.68, 7.33], [4.28, 1.2, 8.64], [0.0, 3.78, 9.95], [2.14, 5.7, 10.22], [2.14, 0.58, 10.48], [2.14, 3.15, 11.79], [2.14, 5.74, 13.15], [2.14, 0.63, 13.3], [4.28, 2.6, 13.7], [4.28, 5.17, 15.09], [2.14, 0.73, 16.07], [4.29, 2.61, 16.82], [2.15, 4.42, 17.23], [-0.0, 0.02, 17.53], [0.0, 8.88, 6.8], [2.14, 10.81, 7.06], [4.28, 12.73, 7.33], [2.14, 8.26, 8.64], [2.14, 10.83, 9.95], [4.28, 12.76, 10.22], [4.28, 7.63, 10.48], [4.28, 10.2, 11.79], [0.0, 12.8, 13.07], [4.28, 7.68, 13.41], [2.14, 9.61, 13.62], [2.15, 12.13, 14.94], [0.01, 7.89, 16.34], [2.15, 9.78, 17.58], [4.29, 11.46, 16.76], [2.16, 7.07, 17.8], [2.15, 2.88, 28.97], [0.02, 1.47, 28.35], [2.16, 1.47, 26.83], [0.02, 0.06, 26.09], [2.16, 2.88, 24.5], [0.02, 1.47, 23.77], [2.16, 1.47, 22.18], [0.02, 0.06, 21.47], [2.16, 2.88, 19.96], [0.02, 1.59, 19.25], [2.15, 5.7, 28.97], [0.02, 4.29, 28.35], [2.16, 4.29, 26.83], [0.02, 2.88, 26.09], [2.16, 5.7, 24.5], [0.02, 4.3, 23.78], [2.16, 4.3, 22.22], [0.02, 2.92, 21.5], [2.16, 5.67, 19.93], [0.02, 4.23, 19.17], [2.15, 8.52, 28.97], [0.02, 7.11, 28.35], [2.16, 7.11, 26.83], [0.02, 5.7, 26.09], [2.16, 8.52, 24.5], [0.02, 7.11, 23.77], [2.16, 7.1, 22.19], [0.02, 5.71, 21.45], [2.16, 8.55, 19.94], [0.02, 7.11, 19.24], [2.15, 11.34, 28.97], [0.02, 9.93, 28.35], [2.16, 9.93, 26.83], [0.02, 8.52, 26.09], [2.16, 11.34, 24.5], [0.02, 9.92, 23.78], [2.16, 9.91, 22.22], [0.02, 8.52, 21.45], [2.16, 11.32, 19.97], [0.02, 9.97, 19.21], [2.15, 0.06, 28.97], [0.02, 12.75, 28.35], [2.16, 12.75, 26.83], [0.02, 11.34, 26.09], [2.16, 0.06, 24.5], [0.02, 12.77, 23.78], [2.16, 12.77, 22.2], [0.02, 11.28, 21.52], [2.16, 0.07, 19.93], [0.02, 12.63, 19.33]], "largest_force_eV_per_A": 0.069}, "run_times": ["structure search with the learned potential PET-MAD and D3 (82 atoms): 131 s on 16 vCPUs (AMD EPYC).", "r²SCAN+rVV10 relaxation of a slab in our DFT code, 5 runs (32 to 82 atoms): 55 to 2,272 s each on 16 vCPUs (Intel Xeon).", "r²SCAN+rVV10 single point of a slab in our DFT code, 2 runs (82 atoms): 5,826 to 6,605 s each on 16 vCPUs (Intel Xeon).", "r²SCAN+rVV10 single point of a slab in our DFT code, 3 runs (32 to 50 atoms): 31 to 101 s each on 16 vCPUs (AMD EPYC, Intel Xeon)."]}